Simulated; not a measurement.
{"material": "Ag(111) on Sr-ended SrZrO₃(101) (orthorhombic perovskite structure)", "family": "metal films on oxides and halides", "design": {"metal": "Ag(111)", "substrate": "SrZrO3(101):Sr"}, "interface": "Ag(111) on Sr-ended SrZrO₃(101) (orthorhombic perovskite structure)", "metal_structure": "fcc", "model": "A clean film on a clean face, at 0 K. It is strained to a common cell with at least six of its atoms to a layer, and never to a smaller one or a multiple of that, even where the two lattices match, so it usually meets the face at many different sites. The work of adhesion is the work to part them, or twice the metal's surface energy if that is less. The contact angle follows from it by the Young–Dupré equation.", "method": "r²SCAN+rVV10 with PAW at 450 eV, in the DFT code. The learned potential PET-MAD searched for the face's reconstruction and the film's placing, and DFT relaxed the lowest that it found, with the ceramic's lower half held and the film's outer layers rigid. There is no dipole correction. Each material's crystal and surface energy, and an insulator's band edges, were calculated once beforehand, and aren't among this design's timed runs.", "check_against_measurements": {"summary": "The work of adhesion was compared with published wetting, mostly read at second hand (Harding 1970, Ogino 1973, Li 1992, Gladkikh 2015, and others). Nearly all is of liquid drops, whose works were divided by 0.78, the median ratio of the liquids' measured tensions to the calculated surface energies. On 46 pairs, changes were 0.73 J/m² off, against 0.84 for predicting none, but changes of substrate alone were no better than predicting none, and Fe, Co and Ni on silica came out about 1 J/m² too low. So the least change is supported only for a change of metal. A single contact angle, fitted to all pairs, does better, at 0.60. Pairs that reacted in the laboratory were left out, though some are allowed here, such as Ti on MgO. The angle was not scored, and the height and the barrier are unchecked. Three pairs that were found later, on Y₂O₃ and BaTiO₃, were missed by 0.4 to 0.6 J/m², and leave those figures nearly as they are. Only 16 of the listed crystals were compared, so the rest are unchecked, as are films of Sb, Bi and compounds.", "properties": {"work of adhesion": {"bar": "missed, with an error in a change of 0.73 J/m² where at most 0.45 was allowed, and 73% of signs right where 80% were needed", "least_change_taken_as_resolved": "0.8 J/m²"}}, "failed": {"a work of adhesion's change between two substrates": "an error in a change of 0.68 J/m², against a bar of 0.45 and 0.60 for predicting no change"}}, "known_limit": "The work to part is the strained film's, while the metal's surface energy is the unstrained one. The contact angle, the cap on the work of adhesion and any interface energy therefore mix the two, and may be biased where the strain changes the film's area by over 5%, as it does in this cell. The size of that bias wasn't calculated.", "warnings": ["This face's ending names its highest atoms, or an ionic crystal's highest cation, which needn't make up its whole outer plane.", "To fit the cell, the film is strained by over 7% in one direction, far more than a thick film would hold. The work to part is that strained film's, while the metal's surface energy, which sets the contact angle and caps the work of adhesion, is the unstrained one."], "work_of_adhesion_J_per_m2": 0.71, "work_to_part_J_per_m2": 0.71, "work_to_part_before_sides_relax_J_per_m2": 0.84, "work_to_part_by_PET_MAD_J_per_m2": 0.47, "given_back_as_sides_relax_J_per_m2": {"film": 0.1, "ceramic": 0.03}, "contact_angle_degrees": 115, "metal_surface_energy_J_per_m2": 1.24, "ceramic_surface_energy_mean_of_both_faces_J_per_m2": 1.44, "first_layer_above_highest_ceramic_atom_angstrom": 2.6, "first_layer_to_nearest_ceramic_atom": {"Ag–Sr": {"least_angstrom": 3.1, "mean_angstrom": 3.29, "film_atoms": 17, "film_atoms_near_the_least": 15, "near_means_within_angstrom": 0.35}, "Ag–O": {"least_angstrom": 2.4, "mean_angstrom": 3.12, "film_atoms": 17, "film_atoms_near_the_least": 6, "near_means_within_angstrom": 0.35}, "Ag–Zr": {"least_angstrom": 4.45, "mean_angstrom": 4.9, "film_atoms": 17, "film_atoms_near_the_least": 7, "near_means_within_angstrom": 0.35}}, "in_the_top_angstrom_of_a_cell_of_the_bare_face": "4 O and 4 Sr", "area_angstrom2": 134.3, "film_principal_strains": [0.0799, 0.0174], "angle_as_laid_between_film_shortest_in_plane_bond_and_face_shortest_repeat_degrees": 9.4, "k_mesh": [3, 2, 1], "electron_barrier_with_HSE06_edges_eV": 2.48, "ceramic_HSE06_gap_on_its_mesh_eV": 5.34, "barrier_range_over_the_middle_atoms_eV": 0.73, "barrier_definition": "The bulk's HSE06 conduction edge, lined up on the electrostatic potential at the slab's middle atoms, less the slab's r²SCAN+rVV10 Fermi level. The range is the span of those atoms' line-ups. That span is between single sites of a thin, relaxed slab, and isn't the mean's error. In 173 test designs the innermost atoms alone moved the mean by at most about 0.25 eV.", "bulk_HSE06_and_r2SCAN_edges_seconds_on_16_CPUs": 61, "crystals": ["SrZrO₃ is indexed in Pnma, with a = 5.824 Å, b = 8.187 Å, c = 5.776 Å, as DFT relaxed it. It started from the Crystallography Open Database's entry 1528398, which PET-MAD relaxed first."], "structure_relaxed_by_PET_MAD": {"cell_angstrom": [[0.0, -8.187, 0.0], [16.406, 0.0, 0.0], [0.0, 0.0, 27.272]], "elements": ["Sr", "Sr", "Sr", "Sr", "O", "O", "O", "O", "O", "O", "O", "O", "Sr", "Sr", "Sr", "Sr", "O", "O", "O", "O", "O", "O", "O", "O", "Zr", "Zr", "Zr", "Zr", "Zr", "Zr", "Zr", "Zr", "O", "O", "O", "O", "O", "O", "O", "O", "Sr", "Sr", "Sr", "Sr", "O", "O", "O", "O", "O", "O", "O", "O", "Sr", "Sr", "Sr", "Sr", "O", "O", "O", "O", "O", "O", "O", "O", "Zr", "Zr", "Zr", "Zr", "Zr", "Zr", "Zr", "Zr", "O", "O", "O", "O", "O", "O", "O", "O", "Ag", "Ag", "Ag", "Ag", "Ag", "Ag", "Ag", "Ag", "Ag", "Ag", "Ag", "Ag", "Ag", "Ag", "Ag", "Ag", "Ag", "Ag", "Ag", "Ag", "Ag", "Ag", "Ag", "Ag", "Ag", "Ag", "Ag", "Ag", "Ag", "Ag", "Ag", "Ag", "Ag", "Ag", "Ag", "Ag", "Ag", "Ag", "Ag", "Ag", "Ag", "Ag", "Ag", "Ag", "Ag", "Ag", "Ag", "Ag", "Ag", "Ag", "Ag", "Ag", "Ag", "Ag", "Ag", "Ag", "Ag", "Ag", "Ag", "Ag", "Ag", "Ag", "Ag", "Ag", "Ag", "Ag", "Ag", "Ag"], "positions_angstrom": [[14.427, -6.124, 11.99], [6.275, -6.158, 11.931], [10.098, -6.161, 11.975], [1.749, -6.151, 12.021], [12.562, -3.667, 12.016], [4.439, -3.806, 12.036], [12.46, -0.277, 12.04], [4.318, -0.453, 12.031], [16.187, -4.424, 12.02], [8.027, -4.444, 12.049], [16.189, -7.812, 12.011], [8.148, -7.807, 12.051], [10.574, -2.037, 11.872], [2.365, -2.125, 11.859], [14.457, -2.005, 11.836], [6.268, -2.083, 11.855], [8.522, -2.047, 10.422], [0.309, -2.039, 10.415], [10.318, -4.448, 10.241], [2.118, -4.432, 10.294], [10.316, -7.789, 10.173], [2.108, -7.818, 10.25], [12.758, -6.12, 10.187], [4.564, -6.162, 10.168], [8.283, -0.018, 10.038], [0.066, -0.012, 10.032], [8.278, -4.08, 10.036], [0.059, -4.072, 10.033], [12.362, -8.183, 10.015], [4.154, -8.223, 10.046], [12.374, -4.06, 10.026], [4.178, -4.106, 10.029], [11.933, -2.028, 9.714], [3.744, -2.07, 9.71], [14.418, -3.733, 9.727], [6.227, -3.753, 9.737], [14.409, -0.343, 9.752], [6.225, -0.347, 9.795], [16.218, -6.132, 9.633], [7.982, -6.138, 9.661], [10.238, -6.141, 8.07], [2.035, -6.141, 8.07], [14.284, -6.141, 8.014], [6.082, -6.141, 8.014], [8.586, -3.769, 7.916], [0.383, -3.769, 7.916], [8.586, -0.325, 7.916], [0.383, -0.325, 7.916], [12.092, -4.418, 7.914], [3.889, -4.418, 7.914], [12.092, -7.863, 7.914], [3.889, -7.863, 7.914], [14.596, -2.047, 7.815], [6.393, -2.047, 7.815], [10.456, -2.051, 7.576], [2.253, -2.051, 7.576], [12.546, -2.051, 6.148], [4.343, -2.051, 6.148], [14.458, -4.208, 6.286], [6.255, -4.208, 6.286], [14.457, -8.082, 6.282], [6.254, -8.082, 6.282], [8.42, -6.143, 6.198], [0.217, -6.143, 6.198], [12.399, -8.124, 5.964], [4.196, -8.124, 5.964], [8.329, -0.016, 5.985], [0.126, -0.016, 5.985], [8.323, -4.082, 5.985], [0.12, -4.082, 5.985], [12.395, -4.167, 5.963], [4.192, -4.167, 5.963], [16.303, -2.052, 5.69], [8.1, -2.052, 5.69], [10.363, -3.95, 5.731], [2.16, -3.95, 5.731], [10.367, -0.163, 5.724], [2.164, -0.163, 5.724], [12.426, -6.146, 5.5], [4.224, -6.146, 5.5], [17.51, -9.007, 14.848], [16.514, -14.324, 14.957], [15.593, -11.507, 14.792], [20.45, -9.237, 14.668], [19.451, -14.69, 14.973], [18.429, -11.902, 14.914], [23.271, -9.93, 15.0], [22.304, -6.996, 14.99], [21.27, -12.263, 14.576], [26.144, -10.446, 14.968], [25.135, -7.67, 14.654], [24.274, -12.722, 14.59], [29.049, -11.107, 14.71], [28.191, -8.107, 14.616], [27.12, -13.334, 14.973], [31.062, -8.534, 14.883], [29.974, -13.878, 15.017], [17.151, -10.689, 17.143], [16.202, -7.833, 17.178], [15.227, -13.099, 17.174], [20.115, -11.092, 17.039], [19.102, -8.304, 17.128], [18.123, -13.569, 17.195], [22.94, -11.747, 17.062], [21.957, -8.75, 17.176], [21.047, -13.947, 17.154], [25.792, -12.161, 17.159], [24.895, -9.192, 17.175], [24.022, -14.506, 17.06], [28.72, -12.593, 17.19], [27.839, -9.744, 17.079], [26.837, -6.968, 17.043], [30.668, -10.281, 17.066], [29.687, -7.413, 17.154], [16.834, -12.394, 19.419], [15.869, -9.505, 19.419], [14.904, -6.615, 19.419], [19.729, -12.876, 19.419], [18.764, -9.986, 19.419], [17.799, -7.096, 19.419], [22.624, -13.358, 19.419], [21.659, -10.468, 19.419], [20.694, -7.578, 19.419], [25.519, -13.839, 19.419], [24.554, -10.95, 19.419], [23.589, -8.06, 19.419], [28.414, -14.321, 19.419], [27.449, -11.431, 19.419], [26.484, -8.541, 19.419], [30.344, -11.913, 19.419], [29.379, -9.023, 19.419], [17.477, -8.862, 21.772], [16.512, -14.16, 21.772], [15.547, -11.271, 21.772], [20.372, -9.344, 21.772], [19.407, -14.642, 21.772], [18.442, -11.752, 21.772], [23.267, -9.826, 21.772], [22.302, -6.936, 21.772], [21.337, -12.234, 21.772], [26.162, -10.307, 21.772], [25.197, -7.418, 21.772], [24.232, -12.715, 21.772], [29.057, -10.789, 21.772], [28.092, -7.899, 21.772], [27.127, -13.197, 21.772], [30.987, -8.381, 21.772], [30.022, -13.679, 21.772]]}, "structure_relaxed_by_DFT": {"cell_angstrom": [[0.0, -8.187, 0.0], [16.406, 0.0, 0.0], [0.0, 0.0, 27.272]], "elements": ["Sr", "Sr", "Sr", "Sr", "O", "O", "O", "O", "O", "O", "O", "O", "Sr", "Sr", "Sr", "Sr", "O", "O", "O", "O", "O", "O", "O", "O", "Zr", "Zr", "Zr", "Zr", "Zr", "Zr", "Zr", "Zr", "O", "O", "O", "O", "O", "O", "O", "O", "Sr", "Sr", "Sr", "Sr", "O", "O", "O", "O", "O", "O", "O", "O", "Sr", "Sr", "Sr", "Sr", "O", "O", "O", "O", "O", "O", "O", "O", "Zr", "Zr", "Zr", "Zr", "Zr", "Zr", "Zr", "Zr", "O", "O", "O", "O", "O", "O", "O", "O", "Ag", "Ag", "Ag", "Ag", "Ag", "Ag", "Ag", "Ag", "Ag", "Ag", "Ag", "Ag", "Ag", "Ag", "Ag", "Ag", "Ag", "Ag", "Ag", "Ag", "Ag", "Ag", "Ag", "Ag", "Ag", "Ag", "Ag", "Ag", "Ag", "Ag", "Ag", "Ag", "Ag", "Ag", "Ag", "Ag", "Ag", "Ag", "Ag", "Ag", "Ag", "Ag", "Ag", "Ag", "Ag", "Ag", "Ag", "Ag", "Ag", "Ag", "Ag", "Ag", "Ag", "Ag", "Ag", "Ag", "Ag", "Ag", "Ag", "Ag", "Ag", "Ag", "Ag", "Ag", "Ag", "Ag", "Ag", "Ag"], "positions_angstrom": [[14.474, -6.123, 11.901], [6.291, -6.162, 11.861], [10.124, -6.148, 11.926], [1.802, -6.143, 11.961], [12.551, -3.636, 12.013], [4.424, -3.808, 12.025], [12.442, -0.292, 12.034], [4.296, -0.474, 12.024], [16.218, -4.392, 12.029], [8.037, -4.452, 12.04], [16.235, -7.829, 12.016], [8.176, -7.799, 12.051], [10.556, -2.032, 11.815], [2.344, -2.119, 11.807], [14.464, -2.007, 11.788], [6.25, -2.085, 11.797], [8.495, -2.044, 10.409], [0.298, -2.037, 10.386], [10.318, -4.409, 10.235], [2.117, -4.409, 10.267], [10.315, -7.816, 10.165], [2.111, -7.836, 10.227], [12.714, -6.115, 10.193], [4.523, -6.162, 10.172], [8.289, -0.02, 10.02], [0.076, -0.014, 10.02], [8.281, -4.076, 10.016], [0.065, -4.064, 10.018], [12.362, -8.182, 9.998], [4.152, -8.224, 10.025], [12.375, -4.055, 10.012], [4.176, -4.107, 10.006], [11.968, -2.023, 9.69], [3.778, -2.07, 9.692], [14.42, -3.751, 9.744], [6.226, -3.777, 9.74], [14.412, -0.309, 9.769], [6.225, -0.311, 9.81], [16.209, -6.127, 9.674], [7.993, -6.137, 9.674], [10.238, -6.141, 8.07], [2.035, -6.141, 8.07], [14.284, -6.141, 8.014], [6.082, -6.141, 8.014], [8.586, -3.769, 7.916], [0.383, -3.769, 7.916], [8.586, -0.325, 7.916], [0.383, -0.325, 7.916], [12.092, -4.418, 7.914], [3.889, -4.418, 7.914], [12.092, -7.863, 7.914], [3.889, -7.863, 7.914], [14.596, -2.047, 7.815], [6.393, -2.047, 7.815], [10.456, -2.051, 7.576], [2.253, -2.051, 7.576], [12.546, -2.051, 6.148], [4.343, -2.051, 6.148], [14.458, -4.208, 6.286], [6.255, -4.208, 6.286], [14.457, -8.082, 6.282], [6.254, -8.082, 6.282], [8.42, -6.143, 6.198], [0.217, -6.143, 6.198], [12.399, -8.124, 5.964], [4.196, -8.124, 5.964], [8.329, -0.016, 5.985], [0.126, -0.016, 5.985], [8.323, -4.082, 5.985], [0.12, -4.082, 5.985], [12.395, -4.167, 5.963], [4.192, -4.167, 5.963], [16.303, -2.052, 5.69], [8.1, -2.052, 5.69], [10.363, -3.95, 5.731], [2.16, -3.95, 5.731], [10.367, -0.163, 5.724], [2.164, -0.163, 5.724], [12.426, -6.146, 5.5], [4.224, -6.146, 5.5], [17.499, -9.028, 14.655], [16.509, -14.364, 14.769], [15.625, -11.547, 14.567], [20.444, -9.243, 14.482], [19.436, -14.727, 14.805], [18.425, -11.929, 14.724], [23.265, -9.958, 14.832], [22.283, -7.031, 14.82], [21.251, -12.313, 14.409], [26.147, -10.48, 14.808], [25.1, -7.744, 14.453], [24.291, -12.719, 14.431], [29.057, -11.161, 14.487], [28.233, -8.138, 14.418], [27.142, -13.338, 14.808], [31.087, -8.539, 14.679], [29.979, -13.906, 14.842], [17.142, -10.702, 16.897], [16.193, -7.851, 16.945], [15.228, -13.095, 16.926], [20.107, -11.093, 16.804], [19.081, -8.332, 16.894], [18.11, -13.578, 16.953], [22.925, -11.772, 16.836], [21.938, -8.774, 16.942], [21.038, -13.936, 16.912], [25.782, -12.187, 16.932], [24.892, -9.186, 16.937], [24.031, -14.512, 16.813], [28.73, -12.579, 16.953], [27.855, -9.751, 16.833], [26.832, -7.009, 16.785], [30.668, -10.306, 16.795], [29.685, -7.446, 16.913], [16.831, -12.398, 19.131], [15.866, -9.509, 19.131], [14.901, -6.619, 19.131], [19.726, -12.88, 19.131], [18.761, -9.99, 19.131], [17.796, -7.101, 19.131], [22.621, -13.362, 19.131], [21.656, -10.472, 19.131], [20.691, -7.582, 19.131], [25.516, -13.843, 19.131], [24.551, -10.954, 19.131], [23.586, -8.064, 19.131], [28.411, -14.325, 19.131], [27.446, -11.435, 19.131], [26.481, -8.546, 19.131], [30.341, -11.917, 19.131], [29.376, -9.027, 19.131], [17.474, -8.867, 21.484], [16.509, -14.164, 21.484], [15.544, -11.275, 21.484], [20.369, -9.348, 21.484], [19.404, -14.646, 21.484], [18.439, -11.756, 21.484], [23.264, -9.83, 21.484], [22.299, -6.94, 21.484], [21.334, -12.238, 21.484], [26.16, -10.311, 21.484], [25.194, -7.422, 21.484], [24.23, -12.72, 21.484], [29.055, -10.793, 21.484], [28.09, -7.903, 21.484], [27.125, -13.201, 21.484], [30.985, -8.385, 21.484], [30.02, -13.683, 21.484]]}, "run_times": ["search of a film's placings with PET-MAD (148 atoms): 96 s on 16 vCPUs (Intel Xeon).", "r²SCAN+rVV10 relaxation of a slab, 5 runs (68 to 148 atoms): 92 to 838 s each on 16 vCPUs (AMD EPYC, Intel Xeon).", "r²SCAN+rVV10 levels of a slab (148 atoms): 131 s on 16 vCPUs (AMD EPYC)."]}